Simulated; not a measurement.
{"series": "Ions by the loss of X from Al(AsH3)X2, in the gas", "what_changes": "the ligand X", "about": "These values are gathered from the members' own records, and the series may have further members that aren't given here. A pair of members is compared in the methods that have both. The methods disagree on it if two put it in opposite orders, each by more than any stated margin, and it's otherwise too close to tell if one is within that margin. Signs are counted likewise. A percentage is null where the mean size is within the margin. Agreement between methods doesn't show that they're right.", "quantities": [{"quantity": "the threshold at 0 K of dissociative attachment, with the electron on what is lost, in eV"}, {"quantity": "the threshold at 0 K of dissociative ionisation, in eV", "methods_and_checks": ["A threshold is the least energy that an electron has to bring for the parts at rest, with no barrier or resonance calculated, and a negative one means that the step gives out energy. Single points in PySCF, in a triple-zeta basis with diffuse functions (quadruple zeta for CCSD(T)), on ωB97X-D3(BJ) structures, with a shared spin–orbit shift and, unless the value is vertical, zero-point energy. A member may never have been made. Each ion has the lowest form that any start reached. Other isomers weren't searched for, and may lie lower. The check that follows covers only the members that are marked as within it. On 16 measured thresholds of dissociative ionisation (of halomethanes, three hydrides and three carbonyls), ωB97M-V is off by a mean of 0.25 eV (2.1%), which passes the limit of 3% that was set beforehand, as do its trends."], "members": [{"member": "e⁻ + AlH2(AsH3) → AlH(AsH3)⁺ + H + 2 e⁻ (X = H)", "ωB97M-V": 9.27, "PBE0-D3(BJ)": 9.28, "r²SCAN-D4": 9.4, "B2GP-PLYP-D3(BJ)": 9.19, "CCSD(T)": 9.37}, {"member": "e⁻ + AlMe2(AsH3) → AlMe(AsH3)⁺ + CH3 + 2 e⁻ (X = Me)", "ωB97M-V": 8.77, "PBE0-D3(BJ)": 8.8, "r²SCAN-D4": 8.74, "B2GP-PLYP-D3(BJ)": 8.69, "CCSD(T)": 8.86}, {"member": "e⁻ + AlCl2(AsH3) → AlCl(AsH3)⁺ + Cl + 2 e⁻ (X = Cl)", "ωB97M-V": 10.96, "PBE0-D3(BJ)": 11.0, "r²SCAN-D4": 11.09, "B2GP-PLYP-D3(BJ)": 10.91, "CCSD(T)": 11.02}], "agreement": {"margin": 0.05, "all methods": {"on_each_member's_sign": {"agree": 3, "disagree": 0}, "on_each_pair's_order": {"agree": 3, "disagree": 0}}, "PBE0-D3(BJ) against ωB97M-V": {"on_each_member's_sign": {"agree": 3, "disagree": 0}, "on_each_pair's_order": {"agree": 3, "disagree": 0}, "mean_difference": 0.0267, "mean_absolute_difference_as_percent_of_the_mean_size": 0.3, "mean_absolute_difference_in_changes_between_members_as_percent_of_their_mean_size": 1.4}, "r²SCAN-D4 against ωB97M-V": {"on_each_member's_sign": {"agree": 3, "disagree": 0}, "on_each_pair's_order": {"agree": 3, "disagree": 0}, "mean_difference": 0.0767, "mean_absolute_difference_as_percent_of_the_mean_size": 1.0, "mean_absolute_difference_in_changes_between_members_as_percent_of_their_mean_size": 7.3}, "B2GP-PLYP-D3(BJ) against ωB97M-V": {"on_each_member's_sign": {"agree": 3, "disagree": 0}, "on_each_pair's_order": {"agree": 3, "disagree": 0}, "mean_difference": -0.07, "mean_absolute_difference_as_percent_of_the_mean_size": 0.7, "mean_absolute_difference_in_changes_between_members_as_percent_of_their_mean_size": 1.4}, "CCSD(T) against ωB97M-V": {"on_each_member's_sign": {"agree": 3, "disagree": 0}, "on_each_pair's_order": {"agree": 3, "disagree": 0}, "mean_difference": 0.0833, "mean_absolute_difference_as_percent_of_the_mean_size": 0.9, "mean_absolute_difference_in_changes_between_members_as_percent_of_their_mean_size": 1.8}}}, {"quantity": "the threshold at 0 K of dissociative attachment, with the electron on what remains, in eV"}]}